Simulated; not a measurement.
{"reaction": "Ta(iBu)Cl4 → TaCl4 + iBu", "what": "Loss of iBu from tetrachloro(isobutyl)tantalum as a radical, in the gas", "ligands": {"iBu": "isobutyl"}, "about": "Each species is calculated as one uncharged molecule in vacuum, in its lowest form found, whatever its form in a real solid, liquid or vapour. Molecules are chosen to fill series, and some have never been made.", "series": ["Loss of X from TaCl4X as a radical, in the gas"], "method": {"program": "The DFT code, in Gaussian basis sets, with all electrons and scalar relativity (X2C).", "structures": "Shapes, conformers and spins were searched with the learned potential OrbMol-v2. The lowest few of each spin were then relaxed in PBE0-D3(BJ), which also gave the harmonic vibrations. That used x2c-TZVPPall on C and H, and the energies' basis on other atoms.", "energies": "Single points on those structures, each with a search for lower electronic states, in x2c-TZVPPall (quadruple zeta from K on) with added diffuse functions, and with no counterpoise correction. Open shells are unrestricted, and so is a singlet where that lowers it. Each species has the spin that is lowest in ωB97M-V, which is the main method. ωB97M(2) is a double hybrid. Its second-order term can fail badly for a partly filled d shell, above all in the first row.", "CCSD(T)": "On restricted Hartree–Fock orbitals, in x2c-TZVPPall, plus MP2's change on going to x2c-QZVPPall with added diffuse functions. Hf to Hg instead have cc-pwCVTZ-PP and cc-pwCVQZ-PP, with core potentials. The valence is correlated, with any shells just under it, and the rest is frozen. It isn't extrapolated to a complete basis.", "thermal_terms": "An ideal gas at 1 bar, of rigid rotors with PBE0-D3(BJ)'s unscaled harmonic vibrations. The entropy of modes under about 100 cm⁻¹ is damped by Grimme's formula. Only one conformer counts, so entropies and free energies of floppy molecules are rough. All the methods share these terms, and the spin–orbit shift.", "charges_and_bond_orders": "Intrinsic charges and spin populations come from the DFT code's own form of intrinsic atomic orbitals, and bond orders are Wiberg–Mayer indices in similar orbitals.", "spin_orbit_coupling": "Its shift is that of self-consistent two-component PBE0, in a triple-zeta basis with spin–orbit core potentials on heavy atoms. A light degenerate radical has its first-order lowering instead, and a free F, Cl or Br atom has its hydride's shift plus that lowering (an atom's from the DFT code's built-in PBE atom)."}, "check_against_measurements": "On 30 measured transition metals' bond enthalpies (nearly all to F, Cl or methyl, and none of them to Zr or Hf), ωB97M-V is off by a mean of 18 kJ/mol (4.8%), and passes the marks that were set beforehand. Its changes between like molecules are 23% off, and 47 of the 49 clear ones have the right sign. The other methods' mean errors are PBE0-D3(BJ) 3.7%, r²SCAN-D4 6.2%, ωB97M(2) 5.3%, CCSD(T) 3.8% on 25. CCSD(T)'s leaves out 1 case with a free Cu atom or opposed spins, withheld by a rule made after this check showed that such values can be far off.", "check_of_the_search": "Of 139 random reactions that were searched again, with 2.5 times the effort and other random starts, 0 of 263 species and 2 of 32 saddles came out over 4 kJ/mol lower. The largest fall in a barrier was 41 kJ/mol (13%). The reaction enthalpies moved by a mean of 0.1 kJ/mol (0.04%). That leaves out 1 whose repeat hadn't ended.", "products_less_reactants": {"enthalpy_at_298_K_kJ_per_mol": {"ωB97M-V": 210.5, "PBE0-D3(BJ)": 211.7, "r²SCAN-D4": 203.8, "ωB97M(2)": 226.1, "CCSD(T)": 221.0}, "agreement": "The 5 values agree on its sign. They span 22 kJ/mol, or 11% of ωB97M-V's.", "its_parts_kJ_per_mol": {"ωB97M-V electronic energy": 223.9, "spin–orbit shift": -2.2, "PBE0-D3(BJ) zero-point energy": -13.4, "heating to 298 K": 2.1}, "PBE0-D3(BJ)_entropy_at_298_K_J_per_mol_K": 195, "ωB97M-V_Gibbs_energy_at_1_bar_kJ_per_mol": {"298 K": 152, "500 K": 111, "700 K": 71}, "D3(BJ)_dispersion's_part_of_PBE0's_value_kJ_per_mol": 22.9}, "the_broken_bond_in_PBE0-D3(BJ)": {"ligand": "iBu", "distances_Å": {"Ta–C": 2.133}, "bond_order": 0.92, "relaxed_force_constant_N_per_m": 190, "ligand's_intrinsic_charge_e": -0.19, "ligand's_Bader_charge_e": -0.31, "electronic_energy_to_part_the_unrelaxed_fragments_kJ_per_mol": 328, "their_relaxation_afterwards_kJ_per_mol": {"the rest": -70, "the ligand": -33}}, "ceilings_on_the_rate": {"method": "A rough ceiling, as no path was searched: the equilibrium constant, times the rate at which the two products would rejoin if every collision of hard spheres 5 Å across did so, and at most kT/h. A barrier to rejoining, a change of spin or the need to line up makes the real rate lower, perhaps by powers of ten. It's the forward rate alone, in the high-pressure limit, so a small molecule at a reactor's pressure can be far slower, and a surface far faster. The rates aren't checked against measurements, and an error of 10 kJ/mol changes one 8-fold at 300 °C. The methods share their entropies, whose error can be tenfold too, and isn't in the spread.", "200 °C": {"log10_of_the_rate_per_s": {"ωB97M-V": -3.1, "PBE0-D3(BJ)": -3.3, "r²SCAN-D4": -2.4, "ωB97M(2)": -4.9, "CCSD(T)": -4.3}, "spread_across_methods_in_powers_of_ten": 2.5, "in_ωB97M-V": {"set_by": "the products' parting", "ΔH_kJ_per_mol": 209, "log10_of_the_prefactor_of_exp(−ΔH/RT)_per_s": 20.0}}, "300 °C": {"log10_of_the_rate_per_s": {"ωB97M-V": 0.9, "PBE0-D3(BJ)": 0.8, "r²SCAN-D4": 1.5, "ωB97M(2)": -0.5, "CCSD(T)": 0.0}, "spread_across_methods_in_powers_of_ten": 2.0, "in_ωB97M-V": {"set_by": "the products' parting", "ΔH_kJ_per_mol": 209, "log10_of_the_prefactor_of_exp(−ΔH/RT)_per_s": 19.9}}, "400 °C": {"log10_of_the_rate_per_s": {"ωB97M-V": 3.8, "PBE0-D3(BJ)": 3.7, "r²SCAN-D4": 4.3, "ωB97M(2)": 2.5, "CCSD(T)": 2.9}, "spread_across_methods_in_powers_of_ten": 1.7, "in_ωB97M-V": {"set_by": "the products' parting", "ΔH_kJ_per_mol": 207, "log10_of_the_prefactor_of_exp(−ΔH/RT)_per_s": 19.9}}}, "species": [{"species": "Ta(iBu)Cl4", "name": "tetrachloro(isobutyl)tantalum", "formula": "C4H9Cl4Ta", "spin": "singlet", "starts_relaxed": {"by the learned potential": 32, "by DFT, until clearly higher": 3}, "in_PBE0-D3(BJ)": {"bonds_to_the_centre": [{"ligand": "iBu", "count": 1, "distances_Å": {"Ta–C": 2.133}, "bond_order": 0.92, "relaxed_force_constant_N_per_m": 190, "ligand's_intrinsic_charge_e": -0.19}, {"ligand": "Cl", "count": 2, "distances_Å": {"Ta–Cl": 2.318}, "bond_order": 0.93, "relaxed_force_constant_N_per_m": 217, "ligand's_intrinsic_charge_e": -0.32}, {"ligand": "Cl", "count": 1, "distances_Å": {"Ta–Cl": 2.284}, "bond_order": 1.03, "relaxed_force_constant_N_per_m": 239, "ligand's_intrinsic_charge_e": -0.27}, {"ligand": "Cl", "count": 1, "distances_Å": {"Ta–Cl": 2.27}, "bond_order": 1.06, "relaxed_force_constant_N_per_m": 254, "ligand's_intrinsic_charge_e": -0.25}], "angles_degrees": {"C–Ta–Cl": [86, 88, 113, 120], "Cl–Ta–Cl": [90, 92, 127, 174]}, "centre's_charge_e": {"intrinsic": 1.35, "Bader": 2.52}, "dipole_moment_D": 1.9, "highest_filled_level_eV": -8.4, "orbital_gap_eV": 5.25, "zero_point_energy_kJ_per_mol": 332.3, "entropy_at_298_K_J_per_mol_K": 501, "strongest_harmonic_infrared_bands_[cm⁻¹,km/mol]": [[360, 143], [382, 38], [408, 59], [3041, 45], [3125, 54]], "atoms_Å": "Ta 0.000 0.000 0.000; C -4.032 -1.528 -1.197; C -2.693 -0.826 -1.384; C -2.089 -1.180 -2.736; C -1.753 -1.193 -0.229; H -4.721 -1.269 -2.004; H -3.902 -2.614 -1.202; H -4.499 -1.249 -0.250; H -2.876 0.253 -1.356; H -1.874 -2.251 -2.793; H -2.783 -0.934 -3.541; H -1.156 -0.646 -2.929; H -1.460 -2.243 -0.305; H -2.270 -1.061 0.730; Cl -1.413 1.645 0.818; Cl 0.641 1.399 -1.687; Cl 1.016 -0.265 2.012; Cl 1.216 -1.720 -0.955"}}, {"species": "TaCl4", "name": "tantalum tetrachloride", "formula": "Cl4Ta", "spin": "doublet", "⟨S²⟩_in_ωB97M-V": 0.752, "starts_relaxed": {"by the learned potential": 16, "by DFT, until clearly higher": 5}, "in_PBE0-D3(BJ)": {"bonds_to_the_centre": [{"ligand": "Cl", "count": 4, "distances_Å": {"Ta–Cl": 2.266}, "bond_order": 1.06, "relaxed_force_constant_N_per_m": 278, "ligand's_intrinsic_charge_e": -0.29}], "angles_degrees": {"Cl–Ta–Cl": [103, 124]}, "centre's_charge_e": {"intrinsic": 1.15, "Bader": 2.23}, "centre's_intrinsic_spin_population": 0.91, "dipole_moment_D": 0.0, "highest_filled_level_eV": -5.84, "orbital_gap_eV": 2.72, "zero_point_energy_kJ_per_mol": 12.6, "entropy_at_298_K_J_per_mol_K": 382, "strongest_harmonic_infrared_bands_[cm⁻¹,km/mol]": [[107, 7], [392, 58], [406, 204]], "atoms_Å": "Ta 0.000 0.000 0.000; Cl 0.661 -1.938 -0.971; Cl 1.082 1.975 -0.246; Cl 0.254 -0.437 2.209; Cl -1.998 0.399 -0.992"}}, {"species": "iBu", "name": "isobutyl radical", "formula": "C4H9", "smiles": "[CH2]C(C)C", "spin": "doublet", "⟨S²⟩_in_ωB97M-V": 0.753}], "run_times": ["search over shapes, conformers and spins, with the learned potential OrbMol-v2, 3 runs (5 to 18 atoms): 25 to 193 s each on 4 vCPUs (AMD EPYC).", "PBE0-D3(BJ) relaxations and vibrations, in the DFT code (18 atoms): 943 s on 8 vCPUs (AMD EPYC).", "single points in four functionals, with PBE0's charges and bond orders, in the DFT code (18 atoms): 224 s on 8 vCPUs (AMD EPYC).", "PBE0-D3(BJ) relaxations and vibrations, in the DFT code, 2 runs (5 to 13 atoms): 43 to 1,761 s each on 4 vCPUs (AMD EPYC).", "single points in four functionals, with PBE0's charges and bond orders, in the DFT code, 2 runs (5 to 13 atoms): 35 to 140 s each on 4 vCPUs (AMD EPYC).", "PBE0 single points without and with spin–orbit coupling, in the DFT code (18 atoms): 48 s on 8 vCPUs (AMD EPYC).", "CCSD(T) in a triple-zeta basis, and MP2 in a quadruple-zeta one, in the DFT code (18 atoms): 796 s on 32 vCPUs (AMD EPYC).", "PBE0 single points without and with spin–orbit coupling, in the DFT code, 2 runs (5 to 13 atoms): 27 to 47 s each on 4 vCPUs (AMD EPYC).", "CCSD(T) in a triple-zeta basis, and MP2 in a quadruple-zeta one, in the DFT code (5 atoms): 214 s on 16 vCPUs (AMD EPYC).", "CCSD(T) in a triple-zeta basis, and MP2 in a quadruple-zeta one, in the DFT code (13 atoms): 80 s on 8 vCPUs (AMD EPYC).", "PBE0-D3(BJ) single points of the two unrelaxed fragments, in the DFT code (5 atoms): 19 s on 8 vCPUs (AMD EPYC)."]}